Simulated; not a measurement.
{"material": "amorphous Si₁O₁.₂₂N₀.₅₂ on GaN", "family": "amorphous insulators on GaN and silicon carbide", "design": {"channel": "GaN", "host": "Si", "guest": null, "share": 0.1, "nitrogen": 0.3}, "what": "one cell of amorphous Si₁O₁.₂₂N₀.₅₂", "formula": "N22O53Si43", "method": "Quenched from the melt with the learned potential PET-MAD, which also gave the vibrations, and relaxed with its cell in r²SCAN (our DFT code). The gap with vibrations is from one snapshot, so its difference from the gap at rest is noisy. A gap is at Γ. It passes over one filled level for every 20 anions, and up to as many empty ones that are spread over fewer than ten atoms. The optical permittivity is from r²SCAN in VASP.", "check_against_measurements": {"summary": "Barriers for holes were compared with 18 photoemission values from three groups, mostly of simple oxides on GaN. A change of insulator within one group's values was 0.63 eV off, against 1.03 eV for predicting no change, but among the metal oxides alone it was hardly better than predicting no change. Barriers for electrons failed the same check (1.6 eV off, no better than no change), and oxynitrides, the interface's own dipole and the other properties are unchecked.", "properties": {"barrier for holes": {"bar": "missed, with an error in a change of 0.63 eV, where 0.5 was allowed and predicting no change gives 1.03", "least_change_taken_as_resolved": "0.65 eV"}}, "failed": {"barrier for electrons": "an error in a change of 1.63 eV, against a bar of 0.50 and 1.60 for predicting no change"}}, "known_limit": "Against 12 measured cases on GaN and SiC, ten of this method's conduction edges were within about 0.8 eV, as often high as low. MgO's was about 3 eV too low, and that of an oxide of Al and Ti 1.5 eV too high. So a change in the barrier for electrons between insulators was no better than predicting none.", "caveats": ["By our own rule, a cell is partly crystallised if its cations' strongest Bragg peak is over half a perfect crystal's. Glassy ones have 0.15 to 0.4 of it, and some lie between.", "The hybrid's gaps of these glasses can miss those of real films by about 2 eV either way. Silica's is 9.9 eV against a measured 8.9 (Afanas'ev and Stesmans, 2000), and MgO's barriers on GaN are 2.3 eV for holes and 0.1 for electrons, against a measured 1.2 and 2.8 (Supardan and colleagues, 2019)."], "quench_ps": 13.8, "partly_crystallised": false, "density_g_cm3": 2.446, "optical_permittivity_zz": 2.607, "gap_ev": {"r2scan": 3.92, "hse06": 4.884, "dielectric_dependent_pbe0": 6.876, "dielectric_dependent_pbe0_with_vibrations": 6.436}, "cations": {"Si": {"anions_around": 3.953, "median_bond_angstrom": 1.637}}, "largest_force_left_ev_angstrom": 0.018, "structure_from_learned_potential": {"lattice_angstrom": [[11.743, 0.0, 0.0], [0.0, 11.743, 0.0], [0.0, 0.0, 11.743]], "sites_fractional": [["O", 0.2403, 0.0416, 0.0418], ["Si", 0.4408, 0.6406, 0.61], ["O", 0.6411, 0.4836, 0.1304], ["O", 0.5098, 0.3463, 0.0177], ["Si", 0.874, 0.7389, 0.6079], ["O", 0.8841, 0.3086, 0.3758], ["Si", 0.5482, 0.1832, 0.4377], ["O", 0.8276, 0.8975, 0.1134], ["O", 0.4069, 0.7635, 0.5352], ["Si", 0.9461, 0.6476, 0.252], ["O", 0.9125, 0.2511, 0.9472], ["O", 0.3027, 0.8006, 0.842], ["N", 0.6648, 0.4586, 0.7033], ["O", 0.0182, 0.7856, 0.9385], ["O", 0.0727, 0.5242, 0.6949], ["N", 0.0966, 0.2188, 0.0914], ["N", 0.3518, 0.6525, 0.3414], ["O", 0.5784, 0.2527, 0.1909], ["Si", 0.6164, 0.3539, 0.7723], ["Si", 0.8729, 0.016, 0.057], ["O", 0.1572, 0.019, 0.2458], ["O", 0.603, 0.022, 0.1872], ["O", 0.6674, 0.6809, 0.7635], ["O", 0.3097, 0.604, 0.11], ["O", 0.9511, 0.9614, 0.8248], ["Si", 0.4136, 0.341, 0.9213], ["Si", 0.3666, 0.3385, 0.314], ["O", 0.7858, 0.2726, 0.5682], ["Si", 0.4006, 0.7869, 0.3823], ["Si", 0.2009, 0.9826, 0.3733], ["O", 0.4861, 0.3248, 0.8036], ["Si", 0.263, 0.5244, 0.0075], ["N", 0.256, 0.9382, 0.652], ["Si", 0.5864, 0.9613, 0.3113], ["Si", 0.3985, 0.5814, 0.2164], ["O", 0.7108, 0.7083, 0.1561], ["N", 0.3288, 0.9102, 0.4193], ["Si", 0.9401, 0.388, 0.2748], ["O", 0.1953, 0.699, 0.6785], ["Si", 0.8134, 0.2527, 0.6987], ["N", 0.1067, 0.9015, 0.4558], ["N", 0.2845, 0.2532, 0.2395], ["O", 0.6331, 0.157, 0.9979], ["Si", 0.8157, 0.7625, 0.0833], ["N", 0.7925, 0.744, 0.9419], ["Si", 0.5092, 0.9497, 0.8083], ["O", 0.5538, 0.1591, 0.5767], ["Si", 0.0414, 0.9186, 0.9191], ["N", 0.3051, 0.2398, 0.9373], ["Si", 0.3709, 0.905, 0.5684], ["Si", 0.1471, 0.9903, 0.5655], ["O", 0.854, 0.1205, 0.7111], ["O", 0.9164, 0.3356, 0.7379], ["O", 0.9636, 0.5779, 0.884], ["N", 0.614, 0.0477, 0.7863], ["Si", 0.1077, 0.6222, 0.6047], ["Si", 0.1772, 0.3058, 0.9811], ["O", 0.9246, 0.5263, 0.3066], ["O", 0.9172, 0.6732, 0.1214], ["N", 0.9973, 0.7562, 0.3132], ["O", 0.6736, 0.2183, 0.3931], ["O", 0.5707, 0.6292, 0.5791], ["Si", 0.5665, 0.1355, 0.1153], ["Si", 0.8029, 0.2207, 0.4411], ["O", 0.4411, 0.1065, 0.0701], ["N", 0.7093, 0.2497, 0.802], ["O", 0.7112, 0.9328, 0.3606], ["Si", 0.5467, 0.382, 0.1459], ["O", 0.37, 0.5427, 0.5491], ["O", 0.7977, 0.0451, 0.9419], ["Si", 0.6967, 0.1213, 0.8818], ["Si", 0.9323, 0.2494, 0.085], ["Si", 0.2904, 0.5535, 0.4381], ["N", 0.1962, 0.4142, 0.0756], ["N", 0.4848, 0.9413, 0.6548], ["N", 0.912, 0.7528, 0.7366], ["O", 0.0787, 0.3681, 0.2839], ["O", 0.5669, 0.8421, 0.8752], ["O", 0.2031, 0.0821, 0.4737], ["Si", 0.1273, 0.0665, 0.1139], ["Si", 0.6556, 0.7319, 0.8878], ["O", 0.4539, 0.2764, 0.4052], ["Si", 0.0791, 0.5188, 0.8368], ["Si", 0.9923, 0.2852, 0.8402], ["O", 0.0528, 0.1666, 0.8022], ["N", 0.4422, 0.4401, 0.2308], ["O", 0.8732, 0.1306, 0.1347], ["Si", 0.2724, 0.6764, 0.7929], ["O", 0.5137, 0.8394, 0.3206], ["N", 0.0197, 0.9961, 0.0408], ["N", 0.8732, 0.8512, 0.5075], ["O", 0.7859, 0.634, 0.5812], ["O", 0.1657, 0.5847, 0.4859], ["O", 0.5197, 0.0563, 0.3874], ["N", 0.1982, 0.5926, 0.8885], ["Si", 0.9986, 0.8097, 0.4403], ["Si", 0.617, 0.6189, 0.1089], ["Si", 0.5934, 0.0416, 0.6402], ["Si", 0.7882, 0.9645, 0.4719], ["N", 0.3828, 0.0075, 0.862], ["O", 0.004, 0.698, 0.5436], ["O", 0.0382, 0.0328, 0.6305], ["O", 0.7002, 0.9857, 0.5761], ["N", 0.8927, 0.3645, 0.1469], ["N", 0.0978, 0.3749, 0.8753], ["O", 0.1564, 0.96, 0.8574], ["Si", 0.2739, 0.929, 0.8], ["Si", 0.9185, 0.712, 0.8672], ["O", 0.507, 0.6554, 0.1808], ["O", 0.3613, 0.4668, 0.927], ["Si", 0.9751, 0.067, 0.7449], ["Si", 0.3446, 0.0993, 0.9744], ["Si", 0.6787, 0.5912, 0.6592], ["Si", 0.1711, 0.3206, 0.1936], ["O", 0.5929, 0.6435, 0.9751], ["O", 0.2864, 0.4309, 0.3828], ["O", 0.3991, 0.6417, 0.7406], ["O", 0.8497, 0.0882, 0.4456]]}, "structure_after_r2scan": {"lattice_angstrom": [[12.136, 0.104, -0.073], [0.104, 11.312, 0.461], [-0.073, 0.461, 11.71]], "sites_fractional": [["O", 0.2373, 0.0371, 0.0331], ["Si", 0.4405, 0.6268, 0.6102], ["O", 0.6349, 0.4708, 0.1498], ["O", 0.5115, 0.3457, 0.0206], ["Si", 0.8797, 0.7405, 0.6071], ["O", 0.8795, 0.3179, 0.3762], ["Si", 0.5523, 0.1879, 0.4358], ["O", 0.8278, 0.8934, 0.1117], ["O", 0.4008, 0.7597, 0.5392], ["Si", 0.9563, 0.6562, 0.2567], ["O", 0.9167, 0.2559, 0.9475], ["O", 0.32, 0.7943, 0.8271], ["N", 0.6797, 0.4695, 0.7198], ["O", 0.0097, 0.7774, 0.9442], ["O", 0.0758, 0.5288, 0.6981], ["N", 0.1004, 0.2139, 0.0896], ["N", 0.3547, 0.6563, 0.3383], ["O", 0.5645, 0.2332, 0.1943], ["Si", 0.6176, 0.3621, 0.7829], ["Si", 0.8798, 0.0145, 0.0534], ["O", 0.159, 0.0087, 0.2385], ["O", 0.5983, 0.0026, 0.1879], ["O", 0.6634, 0.7031, 0.7559], ["O", 0.297, 0.6136, 0.1138], ["O", 0.9565, 0.9615, 0.8164], ["Si", 0.4139, 0.3522, 0.9266], ["Si", 0.3581, 0.3332, 0.3152], ["O", 0.7746, 0.2987, 0.5663], ["Si", 0.4, 0.789, 0.3867], ["Si", 0.204, 0.987, 0.3697], ["O", 0.4883, 0.343, 0.8104], ["Si", 0.2589, 0.5312, 0.0134], ["N", 0.2583, 0.9502, 0.6475], ["Si", 0.5906, 0.9538, 0.3204], ["Si", 0.3951, 0.587, 0.2119], ["O", 0.7034, 0.7029, 0.151], ["N", 0.3311, 0.9182, 0.4162], ["Si", 0.9506, 0.3852, 0.2744], ["O", 0.1986, 0.7059, 0.6705], ["Si", 0.8074, 0.2686, 0.698], ["N", 0.1118, 0.9041, 0.4575], ["N", 0.2835, 0.2416, 0.2468], ["O", 0.6285, 0.142, 0.997], ["Si", 0.8087, 0.7578, 0.0816], ["N", 0.7901, 0.742, 0.9394], ["Si", 0.502, 0.9467, 0.8129], ["O", 0.5672, 0.158, 0.5746], ["Si", 0.0421, 0.9126, 0.9156], ["N", 0.3076, 0.2484, 0.9388], ["Si", 0.3703, 0.91, 0.5692], ["Si", 0.1468, 0.0001, 0.5595], ["O", 0.8557, 0.1321, 0.699], ["O", 0.9089, 0.3486, 0.7374], ["O", 0.9651, 0.5696, 0.8922], ["N", 0.6112, 0.0393, 0.7892], ["Si", 0.1148, 0.6264, 0.6014], ["Si", 0.1787, 0.3067, 0.9814], ["O", 0.9564, 0.5245, 0.3115], ["O", 0.9098, 0.6697, 0.1292], ["N", 0.9951, 0.7728, 0.3102], ["O", 0.6656, 0.248, 0.3904], ["O", 0.5675, 0.6282, 0.5825], ["Si", 0.5587, 0.1219, 0.1122], ["Si", 0.7898, 0.2409, 0.4446], ["O", 0.4378, 0.093, 0.0664], ["N", 0.7065, 0.2471, 0.8013], ["O", 0.7134, 0.9274, 0.369], ["Si", 0.5375, 0.3733, 0.1524], ["O", 0.3804, 0.5283, 0.543], ["O", 0.8038, 0.0476, 0.9374], ["Si", 0.6924, 0.1126, 0.8819], ["Si", 0.9388, 0.2522, 0.0846], ["Si", 0.2941, 0.5503, 0.4369], ["N", 0.1929, 0.4131, 0.0762], ["N", 0.4818, 0.9394, 0.6578], ["N", 0.9144, 0.7486, 0.7364], ["O", 0.0802, 0.3409, 0.2883], ["O", 0.5584, 0.8341, 0.8898], ["O", 0.1992, 0.093, 0.459], ["Si", 0.1275, 0.0574, 0.105], ["Si", 0.656, 0.7292, 0.887], ["O", 0.4468, 0.2724, 0.41], ["Si", 0.079, 0.5231, 0.8398], ["Si", 0.9906, 0.2904, 0.8371], ["O", 0.0477, 0.1704, 0.7965], ["N", 0.4326, 0.4365, 0.2267], ["O", 0.8835, 0.1252, 0.1336], ["Si", 0.275, 0.6716, 0.7853], ["O", 0.5182, 0.8318, 0.3382], ["N", 0.0221, 0.9911, 0.0336], ["N", 0.8835, 0.8625, 0.507], ["O", 0.7813, 0.6495, 0.5794], ["O", 0.177, 0.5885, 0.4887], ["O", 0.534, 0.0566, 0.3905], ["N", 0.1948, 0.5963, 0.8866], ["Si", 0.001, 0.8209, 0.4375], ["Si", 0.6139, 0.6107, 0.1091], ["Si", 0.5969, 0.0307, 0.643], ["Si", 0.7837, 0.967, 0.4785], ["N", 0.3778, 0.0085, 0.8599], ["O", 0.0055, 0.6963, 0.5411], ["O", 0.0428, 0.0481, 0.6219], ["O", 0.6995, 0.9659, 0.586], ["N", 0.9062, 0.3702, 0.1445], ["N", 0.0974, 0.3731, 0.8736], ["O", 0.1593, 0.9389, 0.8569], ["Si", 0.2749, 0.9293, 0.7967], ["Si", 0.9149, 0.708, 0.8709], ["O", 0.5006, 0.6569, 0.1631], ["O", 0.3644, 0.4818, 0.9437], ["Si", 0.9747, 0.0759, 0.7326], ["Si", 0.3425, 0.0971, 0.9707], ["Si", 0.6794, 0.6068, 0.6616], ["Si", 0.1705, 0.3076, 0.1955], ["O", 0.6048, 0.6221, 0.9706], ["O", 0.2805, 0.4298, 0.3789], ["O", 0.3916, 0.6173, 0.7373], ["O", 0.8283, 0.1012, 0.454]]}, "run_times": ["r²SCAN and HSE06 on the channel's crystal in our DFT code (4 atoms): 11 s on 16 vCPUs (Intel Xeon).", "melt, quench and vibrations of the glass with PET-MAD, 6 runs (118 atoms): 2,823 to 2,901 s each on 4 vCPUs (AMD EPYC).", "r²SCAN relaxation of the glass in our DFT code, 6 runs (118 atoms): 81 to 374 s each on 16 vCPUs (AMD EPYC, Intel Xeon).", "levels of the glass in our DFT code, once with HSE06 and twice with dielectric-dependent PBE0, 6 runs (118 atoms): 159 to 203 s each on 16 vCPUs (AMD EPYC).", "melt and quench of the insulator on the channel with PET-MAD, 10 runs (302 atoms): 615 to 4,286 s each on 16 vCPUs (AMD EPYC, Intel Xeon).", "r²SCAN relaxation of the stack in our DFT code, 10 runs (392 atoms): 285 to 813 s each on 16 vCPUs (AMD EPYC, Intel Xeon)."]}